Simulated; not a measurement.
{"formula": "Cs3LaI6", "space_group": "P4_2/m", "property": "refractive index and optical absorption", "method": {"name": "r²SCAN with spin–orbit coupling, by independent particles, with the shift that would give HSE06's gap without the coupling, and without excitons, local fields or phonons", "program": "dft", "known_error": "In our tests it missed 15 measured gaps of compounds of Tl, Pb or Bi by 0.4 eV on average, mostly too low, and eight refractive indices were 4% too high."}, "notes": ["Each transition is smeared by 0.1 eV, which limits how well an onset is placed.", "r²SCAN misplaces the f levels of La, so the transitions from or to them are unreliable.", "The onsets rest on HSE06's gap, which is too narrow in such halides, and leave out excitons, which lower a real edge and so take back part of that error. In our tests on five, that gap lay from 1.5 eV under the measured edge of absorption to 0.3 above it.", "The remaining notes are on the crystal's structure and ground state.", "The gap of a halide in r²SCAN+rVV10 is typically 25 to 35% too narrow, by our tests.", "With spin–orbit coupling a gap in r²SCAN+rVV10 is usually too narrow, so it needn't be nearer the real one than the gap without."], "caution": "The crystal's structure or ground state is in some doubt; see the notes after the results.", "structure": {"cell": {"a": 10.542, "c": 8.645}, "sites": [["Cs", "2a", 0, 0, 0], ["Cs", "4j", 0.4062, 0.2314, 0], ["La", "2c", 0, 0.5, 0], ["I", "4j", 0.2891, 0.5748, 0], ["I", "8k", 0.0675, 0.2965, 0.2557]], "relaxed_in": "r²SCAN+rVV10", "starting_structure": "a calculated one from the Materials Project"}, "values": {"refractive_index_at_long_wavelengths": 1.89, "electronic_permittivity": 3.57, "refractive_index_at_589_nm": 1.95, "refractive_index_at_589_nm_by_polarisation": {"across c": 1.96, "along c": 1.94}, "birefringence_at_long_wavelengths": 0.012, "birefringence_at_589_nm": 0.014, "abbe_number": 19, "onset_of_direct_absorption_at_1_per_μm_eV": 4.01, "onset_above_band_gap_eV": 0.08, "onset_of_direct_absorption_at_10_per_μm_eV": 4.33, "direct_absorption_at_589_nm_per_μm": 0, "efficiency_of_an_ideal_solar_cell_0.5_μm_thick_by_direct_absorption_percent": 0.0}, "ground_state": {"method": "r²SCAN+rVV10", "program": "dft", "energy_above_hull_meV_per_atom": 0, "magnetic_order": "none"}, "notes_on_the_results": {"notes": ["Every transition is moved up by 0.55 eV, which without the coupling would make the least direct gap 4.27 eV, as in HSE06. The coupling narrows r²SCAN's least direct gap by 0.31 eV, to 3.41 eV, which the shift makes 3.97 eV. It narrows r²SCAN's band gap by 0.31 eV, and the same change turns the 4.23 eV in HSE06 into 3.93 eV.", "The polarisations' onsets lie close together: their spread, from where one reaches 1 per μm to where all do, is 0.01 eV.", "Up to 11 eV, the mean ε₂, smoothed by 0.1 eV, has peaks of 3.2 at 4.7 eV and 5.2 at 7.3 eV.", "Without the coupling, by the same functional and shift, absorption would reach 1 per μm at 4.27 eV, which is 0.04 eV above its band gap of 4.23 eV; the index at 589 nm would be 1.95; the Abbe number would be 20.4; a film's efficiency would be 0.0%.", "The remaining notes are on the crystal's structure and ground state.", "The ground state's band edges weren't searched for again with spin–orbit coupling, so its gap with that may be too wide."]}, "run_times": {"this_property": ["r²SCAN single point (20 atoms, 3×3×3 k-mesh): 19 s on 4 vCPUs (AMD EPYC).", "r²SCAN single point (20 atoms, 54 k-points): 11 s on 16 vCPUs (AMD EPYC).", "r²SCAN single point with band energies, 2 runs (20 atoms, 3×3×3 k-mesh): 18 s (bands at 24 k-points) and 33 s (bands at 34 k-points) on 16 vCPUs (AMD EPYC).", "HSE06 single point with band energies (20 atoms, 8 k-points, bands at 3 k-points): 48 s on 32 vCPUs (Intel Xeon).", "r²SCAN+SOC single point with band energies (20 atoms, 3×3×3 k-mesh, with a search for the band edges over many further k-points): 34 s on 16 vCPUs (AMD EPYC).", "r²SCAN+SOC single point with independent-particle optics (20 atoms, 36 k-points, 288-point k-mesh for the optics, 640 bands): 12 min on 16 vCPUs (AMD EPYC).", "r²SCAN single point with independent-particle optics (20 atoms, 36 k-points, 288-point k-mesh for the optics, 320 bands): 2.0 min on 16 vCPUs (AMD EPYC).", "r²SCAN single point with independent-particle optics (20 atoms, 16 k-points, 320 bands, k·p interpolation between the k-points): 3.3 min on 4 vCPUs (AMD EPYC).", "Together these used 4.8 vCPU-hours."]}}